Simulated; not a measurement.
{"formula": "Na3Co(NO2)6", "space_group": "R-3", "property": "electric field gradients and quadrupole couplings", "method": {"name": "r²SCAN+U (U = 2.3 eV on Co)", "program": "dft", "known_error": "In our tests on 74 crystals, none a known magnet or with a U, 83 quadrupole couplings lay typically 10% from the measured ones, but small ones can be far off, and in four salts with nearly degenerate d orbitals Fe's Mössbauer splittings were mostly 1.6 to 3 times too large."}, "notes": ["The gradients are for atoms at rest. Vzz is the tensor's principal value of largest size. A coupling is the size of eQVzz/h, for the isotope's tabulated quadrupole moment Q (Stone, IAEA, INDC(NDS)-0833, 2021). A site's number counts its element's sites in the structure's order.", "The remaining notes are on the crystal's structure and ground state.", "In a compound of low-spin Fe, Co or Ni without moments, the gap in r²SCAN+U can be too wide as well as too narrow."], "values": {"sites": {"Na1": {"Vzz_1e21_V_per_m2": -0.25, "asymmetry": 0.0, "Vzz_axis": "along c", "isotope": "23Na", "quadrupole_coupling_size_MHz": 0.639, "highest_NQR_line_MHz": 0.319}, "Na2": {"Vzz_1e21_V_per_m2": -0.92, "asymmetry": 0.0, "Vzz_axis": "along c", "isotope": "23Na", "quadrupole_coupling_size_MHz": 2.32, "highest_NQR_line_MHz": 1.16}, "Co": {"Vzz_1e21_V_per_m2": 1.36, "asymmetry": 0.0, "isotope": "59Co", "quadrupole_coupling_size_MHz": 13.8, "highest_NQR_line_MHz": 2.96}, "N": {"Vzz_1e21_V_per_m2": -7.56, "asymmetry": 0.2, "isotope": "14N", "quadrupole_coupling_size_MHz": 3.74, "highest_NQR_line_MHz": 2.99}, "O1": {"Vzz_1e21_V_per_m2": -20.1, "asymmetry": 0.72, "isotope": "17O", "quadrupole_coupling_size_MHz": 12.4, "highest_NQR_line_MHz": 3.45}, "O2": {"Vzz_1e21_V_per_m2": -20.4, "asymmetry": 0.59, "isotope": "17O", "quadrupole_coupling_size_MHz": 12.6, "highest_NQR_line_MHz": 3.57}}}, "structure": {"cell": {"a": 7.812, "c": 14.705}, "sites": [["Na", "3a", 0, 0, 0], ["Na", "6c", 0, 0, 0.2345], ["Co", "3b", 0, 0, 0.5], ["N", "18f", 0.0888, 0.539, 0.2399], ["O", "18f", 0.0717, 0.5348, 0.8002], ["O", "18f", 0.0893, 0.5285, 0.3231]], "relaxed_in": "r²SCAN+U (U = 2.3 eV on Co)", "starting_structure": "a measured one from the Crystallography Open Database"}, "ground_state": {"method": "r²SCAN+U", "program": "dft", "energy_above_hull_meV_per_atom": 123, "magnetic_order": "none"}, "run_times": {"this_property": ["r²SCAN+U single point with electric field gradients (22 atoms, 162 k-points): 10 s on 16 vCPUs (AMD EPYC)."]}}